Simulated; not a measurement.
{"formula": "TlAgHg2Cl6", "space_group": "C2/c", "property": "Bader charges", "method": {"name": "r²SCAN+rVV10, with Bader's analysis of the density", "program": "our DFT code", "known_error": "In our tests on over 100 crystals, our DFT code's and VASP's mean charges of an element differed by 0.01 e in the median, and by about 0.3 e at most, in perchlorates, where our DFT code's match a calculation with all the electrons."}, "notes": ["Sites are numbered by element in the order of the structure's list, and are given only where an element's atoms differ by 0.05 e or more.", "A Bader charge is not an oxidation state: in a salt it's usually smaller, and in an alloy it also counts how the atoms share the space.", "Our own script averages the atoms' charges, and gives any maximum of the density on a bond between two like atoms of a non-metal or metalloid to those atoms.", "The values leave out spin–orbit coupling.", "The remaining notes are on the crystal's structure and ground state.", "r²SCAN+rVV10 puts Cu's and Ag's filled d levels too high, so such a compound's gap is typically 1 to 2 eV too narrow, and can close."], "caution": "The crystal's structure or ground state is in some doubt; see the notes after the results.", "structure": {"cell": {"a": 13.795, "b": 11.383, "c": 7.104, "beta": 103.81}, "sites": [["Tl", "4e", 0, 0.1842, 0.25], ["Ag", "4e", 0, 0.5384, 0.25], ["Hg", "8f", 0.2367, 0.4014, 0.1621], ["Cl", "8f", 0.1288, 0.0213, 0.6023], ["Cl", "8f", 0.1182, 0.2836, -0.0559], ["Cl", "8f", 0.1283, 0.4006, 0.477]], "relaxed_in": "r²SCAN+rVV10", "starting_structure": "a calculated one from the Alexandria database"}, "values": {"mean_charges_e": {"Tl": 0.78, "Ag": 0.6, "Hg": 0.9, "Cl": -0.53}, "charges_of_unlike_sites_e": {"Cl1": -0.49, "Cl2": -0.48, "Cl3": -0.62}, "mean_basin_volumes_Å3": {"Tl": 30.1, "Ag": 19.4, "Hg": 22.8, "Cl": 28.9}}, "ground_state": {"method": "r²SCAN+rVV10", "program": "our DFT code", "energy_above_hull_meV_per_atom": 29, "magnetic_order": "none"}, "notes_on_the_results": {"notes": ["The remaining notes are on the crystal's structure and ground state.", "The crystal's relaxation moved far from the starting structure."]}, "run_times": {"this_property": ["Our DFT code, r²SCAN+rVV10 single point with Bader charges (20 atoms, 90 k-points): 27 s on 16 vCPUs (Intel Xeon)."]}}